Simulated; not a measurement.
{"formula": "PbZr3O4F6", "space_group": "Fm-3m", "property": "Seebeck coefficient against doping and temperature", "of": {"carriers": "electrons"}, "method": {"name": "Boltzmann equation at a constant relaxation time, on r²SCAN's bands with spin–orbit coupling", "program": "The DFT code and BoltzTraP2 26.3.1", "known_error": "In our only tests with gaps over 1 eV in r²SCAN, on three oxides and TiCoSb, whose gaps reach 2.2 eV, it fell short of all 14 measured coefficients, typically by a third."}, "notes": ["BoltzTraP2 interpolated the bands from 45 k-points that symmetry leaves distinct, and misses further points near the edges by about 1 meV.", "Each mass is that of one parabolic band with as many electrons and the same conductivity or Seebeck coefficient.", "While one sign of carrier conducts, the coefficient depends on how the relaxation time changes with energy, and not on its length. The second set of values has scattering in proportion to the density of states, which in doped crystals missed measurements by more, nearly always falling short, and sometimes had the wrong sign.", "The highest power factor is sought among the dopings of 10¹⁷ to 10²¹ per cm³ that give the coefficient the carriers' own sign, and leave the Fermi level within 0.5 eV of the gap.", "Doping only moves the Fermi level in the static crystal's bands, which is crude at 10²¹ per cm³. Phonon drag and polarons are left out, and whether the crystal can be so doped or so heated isn't calculated.", "The remaining notes are on the crystal's structure and ground state.", "The gap in r²SCAN is typically 20 to 30% too narrow, by our tests.", "With spin–orbit coupling a gap in r²SCAN is usually too narrow, so it needn't be nearer the real one than the gap without."], "values": {"net_doping_per_cm3": [1e+18, 1e+19, 1e+20, 1e+21], "seebeck_coefficient_microvolt_per_K": {"300 K": [-657, -459, -264, -85], "600 K": [-717, -519, -321, -121], "900 K": [-738, -540, -341, -136]}, "seebeck_coefficient_with_scattering_by_density_of_states_microvolt_per_K": {"300 K": [-605, -408, -219, -82], "600 K": [-701, -503, -307, -124], "900 K": [-736, -538, -340, -142]}, "conductivity_over_relaxation_time_1e18_per_ohm_m_s": {"300 K": [0.017, 0.17, 1.6, 14], "600 K": [0.014, 0.14, 1.3, 12], "900 K": [0.011, 0.11, 1.1, 10]}, "fermi_level_above_the_conduction_band_bottom_eV": {"300 K": [-0.14, -0.08, -0.01, 0.08], "600 K": [-0.33, -0.21, -0.08, 0.07], "900 K": [-0.53, -0.35, -0.17, 0.04]}, "conductivity_mass_in_electron_masses": {"300 K": [1.7, 1.7, 1.7, 2.1], "600 K": [2.1, 2.1, 2.1, 2.4], "900 K": [2.5, 2.5, 2.5, 2.8]}, "seebeck_mass_in_electron_masses": {"300 K": [3.5, 3.5, 3.5, 3.0], "600 K": [2.8, 2.8, 2.8, 2.3], "900 K": [2.2, 2.2, 2.2, 1.8]}, "highest_power_factor_over_relaxation_time_1e10_W_per_m_K2_s": {"300 K": 14, "600 K": 21, "900 K": 21}, "doping_at_that_power_factor_per_cm3": {"300 K": 3e+20, "600 K": 5e+20, "900 K": 5e+20}, "seebeck_coefficient_at_that_power_factor_microvolt_per_K": {"300 K": -166, "600 K": -185, "900 K": -196}, "gap_of_these_bands_eV": 3.06}, "structure": {"cell": {"a": 10.947}, "sites": [["Pb", "8c", 0.25, 0.25, 0.25], ["Zr", "24e", 0.2769, 0, 0], ["O", "32f", 0.3841, 0.3841, 0.3841], ["F", "48h", 0, 0.164, 0.164]], "relaxed_in": "r²SCAN", "starting_structure": "a calculated one from the Materials Project"}, "ground_state": {"method": "r²SCAN", "program": "dft", "energy_above_hull_meV_per_atom": 0, "magnetic_order": "none"}, "notes_on_the_results": {"notes": ["The bands have a gap of 3.06 eV, against a gap of 3.30 eV without spin–orbit coupling.", "Within 0.3 eV of their bottom, the conduction bands have minima at X (3 valleys). Valleys with a barrier of under 15 meV between them count as one."]}, "run_times": {"this_property": ["r²SCAN+SOC single point with band energies, 3 runs (28 atoms, 3×3×3 k-mesh): from 13 s (bands at 3 k-points) to 70 s (bands at 68 k-points) on 16 vCPUs (Intel Xeon), summing to 1.7 min.", "BoltzTraP2, band interpolation and Boltzmann transport (28 atoms, 8 bands, 45 irreducible k-points): 4 s on 4 vCPUs (AMD EPYC).", "BoltzTraP2, band interpolation and search for valleys (28 atoms, 8 bands, 45 irreducible k-points): 3 s on 4 vCPUs (AMD EPYC).", "Together these used 27 vCPU-minutes."]}}